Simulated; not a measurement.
{"formula": "KMgBr2Cl", "space_group": "P2_1/m", "property": "band gap's change with temperature", "method": {"name": "the non-adiabatic theory of Allen, Heine and Cardona, with r²SCAN's electrons and harmonic phonons from displaced atoms in a supercell", "program": "VASP 6.6.1, with our DFT code for the Born charges and the electronic permittivity; UPET 0.3.1 for the learned potentials; phonopy 4.13.0 to test the phonons; and our own scripts for the force constants, the longest polar waves and Fröhlich's estimate", "known_error": "In our tests on tetrahedral group IV, III–V and II–VI semiconductors, 12 slopes near 300 K were typically 12% off measurement, mostly too gentle, and 15 zero-point shifts 40% off (most against the values in Miglio et al., arXiv:2011.12765), mostly too large in size, but other crystals may err far more: in LiH the method missed nearly all of the gap's measured fall from 0 to 300 K."}, "notes": ["Each shift, and each change of the cell, is from the static crystal, whose atoms are at rest. A band edge's shift is positive upward in energy. The edges' wave vectors are the ground state's, and a real or warm crystal may order its valleys otherwise. Excitons, spin–orbit coupling and the phonons' anharmonicity are left out.", "The phonons were calculated in one supercell, of 80 atoms and with one wave vector for its electrons, and interpolated to a mesh of 10×18×10, with a correction for longer polar waves.", "A broadening of the levels by 20 meV leaves the polar phonons' part of the slope unsure by about 20%, and usually too steep.", "The vibrations are calculated without rVV10, in the cell that was relaxed with it.", "Fröhlich's binding, αħω, is what the field of the polar phonons alone would give a carrier at its band edge, and is only for comparison. Its mass is the square of the mean of √m over directions and over the edge's bands, a polar phonon's energy from the edge.", "A band edge's k is in the reciprocal vectors of the cell that is given.", "The remaining notes are on the crystal's structure and ground state.", "The gap of a halide in r²SCAN+rVV10 is typically 25 to 35% too narrow, by our tests."], "caution": "Some of these results are doubtful; see the notes after them.", "values": {"slope_at_300_K_meV_per_K": null, "zero_point_shift_meV": null, "shift_at_300_K_meV": null, "change_from_0_to_300_K_meV": null, "band_gap_at_300_K_in_r²SCAN+rVV10_eV": null, "by_vibrations_at_a_fixed_lattice": {"slope_at_300_K_meV_per_K": -1.53, "zero_point_shift_meV": -400, "shift_at_300_K_meV": -730}, "valence_edge_at_a_fixed_lattice": {"at": "a point near k = (0.24, 0.05, 0.35)", "slope_at_300_K_meV_per_K": 1.03, "zero_point_shift_meV": 297, "shift_at_300_K_meV": 516}, "conduction_edge_at_a_fixed_lattice": {"at": "Γ", "slope_at_300_K_meV_per_K": -0.5, "zero_point_shift_meV": -103, "shift_at_300_K_meV": -214}, "frohlich_coupling": {"hole": 10, "electron": 3.1}, "frohlich_binding_meV": {"hole": 268, "electron": 78}, "frohlich_mass_m_e": {"hole": 4.2, "electron": 0.36}, "mean_electronic_permittivity": 2.8, "mean_static_permittivity": 7.3, "mean_polar_phonon_meV": 25, "mean_phonon_meV": 17, "rms_displacement_along_one_axis_pm": {"Mg": {"0 K": 6.4, "300 K": 13.7}, "Cl": {"0 K": 7.1, "300 K": 18.0}, "K": {"0 K": 7.0, "300 K": 17.3}, "Br": {"0 K": 5.0, "300 K": 13.4}}}, "structure": {"cell": {"a": 8.507, "b": 4.028, "c": 8.333, "beta": 100.3}, "sites": [["K", "2e", 0.1952, 0.25, 0.3536], ["Mg", "2e", 0.3454, 0.25, 0.8294], ["Br", "2e", 0.5988, 0.25, 0.3646], ["Br", "2e", 0.6687, 0.25, 0.9456], ["Cl", "2e", 0.0697, 0.25, 0.7209]], "relaxed_in": "r²SCAN+rVV10", "starting_structure": "a calculated one from the Alexandria database"}, "ground_state": {"method": "r²SCAN+rVV10", "program": "our DFT code", "energy_above_hull_meV_per_atom": 48, "band_gap_eV": 4.97, "magnetic_order": "none"}, "notes_on_the_results": {"notes": ["Relaxed again for the vibrations, in the same cell, the atoms move by up to 0.01 Å.", "The thermal expansion is left out, since in the learned potential PET-OMAD, which relaxes the structure in place of DFT, some modes change so steeply with strain that the approximation fails by 300 K, as it does near a soft mode or in a very anharmonic crystal.", "Taken at face value it gives a mean linear coefficient of −26.4 × 10⁻⁶/K.", "Without the expansion there are no totals, and the values at a fixed lattice aren't those of a real crystal.", "Halving that mesh moves the shifts at 0 and 300 K by 34 and 14 meV, and the slope by 0.10 meV/K.", "A hole couples so strongly that it may well trap itself, which this theory leaves out.", "The valence edge's shift was taken 0.08 Å⁻¹ from it, at the nearest point that the sums' meshes hold, which makes it less sure.", "Cl moves so far that anharmonicity, which is left out, probably matters at 300 K.", "In VASP's runs for the vibrations, the gap between the wave vectors of the ground state's edges is 5.05 eV before any shift."]}, "run_times": {"this_property": ["Our DFT code, r²SCAN single point (10 atoms, 36 k-points): 9 s on 4 vCPUs (Intel Xeon).", "Our DFT code, r²SCAN DFPT permittivity and Born charges with their ground state (10 atoms, 36 k-points, further k-points of its own for the field's response): 8 s on 16 vCPUs (AMD EPYC).", "The learned potential PET-OMAD, relaxation, and quasi-harmonic phonons in supercells (10-atom unit cell): 76 s on 4 vCPUs (Intel Xeon).", "Our DFT code, r²SCAN+rVV10 single point with band energies (10 atoms, 36 k-points, bands at 1 k-point): 11 s on 4 vCPUs (Intel Xeon)."]}}